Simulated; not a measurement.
{"formula": "ErCu(TeO3)2Br", "space_group": "P2_1/c", "property": "magnetic ground state among collinear orders", "method": {"name": "r²SCAN+U (U = 3 eV on Cu)", "program": "our DFT code", "known_error": "It can choose the wrong order, or give one to a crystal that really has none, and on three antiferromagnets of divalent Cu in our tests, r²SCAN with a U made the strongest coupling 1.3 to 1.9 times the measured one. Its competing phases and elements may have used any of our builds. Put on one zero, their energies agreed within 0.13 meV per atom in nine of ten, but about one magnetic run in fifty ended in another state."}, "notes": ["The moments are spins alone, and a site's is that within a sphere whose radius is about 0.4 of its atom's shortest bond.", "A label such as O1 counts that element's sites, in the structure's order.", "Er is calculated as trivalent, with its 4f electrons held in the core, so their moment and levels are left out. Its PAW file is pslibrary's, regenerated with an added f projector that was set by agreement with VASP.", "It has no run with spin–orbit coupling, since our DFT code can't add it with our PAW files that hold 4f electrons in the core, and we run VASP with it for magnetic cells of at most 48 atoms, where this one has 88.", "In our tests on ten oxides and oxychlorides of divalent Cu, the gap in r²SCAN with a U missed measured ones by 0.4 eV on average, and was from 1.0 too narrow to 0.4 too wide.", "The ground state leaves out spin–orbit coupling, which may narrow its gap."], "caution": "Some of these results are doubtful; see the notes after them.", "structure": {"cell": {"a": 5.381, "b": 14.883, "c": 9.304, "beta": 97.63}, "sites": [["Er", "4e", 0.247, 0.0878, 0.4817], ["Cu", "4e", 0.2362, 0.2316, 0.1969], ["Te", "4e", 0.2528, 0.6425, 0.7731], ["Te", "4e", 0.2624, 0.5975, 0.279], ["Br", "4e", 0.2403, 0.103, 0.9599], ["O", "4e", 0.0045, 0.1708, 0.6149], ["O", "4e", 0.0184, 0.6836, 0.2012], ["O", "4e", 0.122, 0.5208, 0.1305], ["O", "4e", 0.3816, 0.5394, 0.8747], ["O", "4e", 0.4735, 0.1458, 0.3116], ["O", "4e", 0.4912, 0.208, 0.6109]], "relaxed_in": "r²SCAN+U (U = 3 eV on Cu)", "starting_structure": "a measured one from the Crystallography Open Database"}, "values": {"magnetic_order_without_4f_moments": "antiferromagnetic", "kind_of_order_is_decided_in_this_method": true, "net_moment_without_4f_moments_μB_per_formula_unit": 0.0, "site_moments_without_4f_moments_μB": {"Cu": [0.71, -0.71], "O1": [0.06, -0.06], "O2": [0.06, -0.06], "O5": [0.05, -0.05], "O6": [0.06, -0.06]}, "list_of_orders": [{"order": "the ground state's order (spins opposed in all of the Cu–Cu pairs at 4.68 Å and half at 7.97 Å)", "energy_meV_per_magnetic_atom": -3.8}, {"order": "spins opposed in all of the Cu–Cu pairs at 4.68 Å and all at 7.97 Å", "energy_meV_per_magnetic_atom": -3.8}, {"order": "spins opposed in all of the Cu–Cu pairs at 4.68 Å and none at 7.97 Å", "energy_meV_per_magnetic_atom": -3.8}, {"order": "spins opposed in half of the Cu–Cu pairs at 4.68 Å and all at 7.97 Å", "energy_meV_per_magnetic_atom": -3.8}, {"order": "parallel spins", "energy_meV_per_magnetic_atom": 0}]}, "ground_state": {"method": "r²SCAN+U", "program": "our DFT code", "energy_above_hull_meV_per_atom": 0}, "notes_on_the_results": {"notes": ["By their coarse meshes of k-points, the list's energies can be several meV off.", "Spins are opposed in all of the Cu–Cu pairs at 4.68 Å and in all at 5.38 Å.", "This is the lowest state found from 19 collinear starts. The list's distances and energies, per Cu, are from rougher runs with fewer k-points, on the structure relaxed from parallel spins. With the full k-points, and relaxed only where that promised a gain, this state lies 3.8 meV per Cu below parallel spins. Relaxing this order promised next to no gain, so its structure is the one to which the parallel start relaxed. The list leaves out further states, from −3.8 up.", "The electrons with a U may settle in several states, and this is the lowest that a search found in this cell."]}}